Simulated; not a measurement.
{"formula": "FeBO3", "space_group": "R-3c", "property": "the optical frequencies, with the atoms that move in each", "method": {"name": "lattice dynamics at Γ, starting from the crystal as relaxed in BLYP", "program": "our DFT code", "run_in": "BLYP", "as_run": ["Our DFT code calculated the vibrations at Γ by perturbation theory in BLYP, for the relaxed crystal, in its magnetic order."], "in_general": "The harmonic frequencies at the zone centre of the primitive cell are calculated in the ground state's own method and magnetic order, for a metal or an insulator. They leave out the longitudinal shift, anharmonicity and the rest of the zone, so they can't show that a crystal is stable. Against 15 or more crystals' measurements, r²SCAN's and HSE06's highest frequency was typically 2 or 3% off, more if soft. Our DFT code gives the force constants, or VASP the forces on displaced atoms, from which our own scripts take them. The scripts impose the crystal's symmetry and the acoustic sum rule, and find the modes."}, "notes": ["Our DFT code calculated the vibrations at Γ by perturbation theory in BLYP, for the relaxed crystal, in its magnetic order."], "structure": {"cell": {"a": 4.695, "c": 14.853}, "sites": [["Fe", "6b", 0, 0, 0], ["B", "6a", 0, 0, 0.25], ["O", "18e", 0.2956, 0, 0.25]], "relaxed_in": "BLYP", "starting_structure": "a measured one from the Crystallography Open Database"}, "values": {"lowest_optical_vibration_at_Γ_in_cm⁻¹": 175, "highest_vibration_at_Γ_without_the_longitudinal_shift_in_cm⁻¹": 1138}, "notes_on_the_results": {"notes": ["Optical vibrations at Γ in cm⁻¹, each with the element that has the largest share of its kinetic energy: 175 (51% Fe), 183 (×2, 86% Fe), 233 (×2, 85% O), 235 (×2, 53% Fe), 275 (×2, 87% O), 283 (100% Fe), 326 (×2, 100% O), 339 (79% O), 343 (97% O), 409 (87% O), 586 (×2, 90% O), 597 (×2, 90% O), 665 (80% B), 698 (67% B), 885 (100% O), 890 (100% O), 1123 (×2, 75% B), 1138 (×2, 76% B). In a polar crystal these are the transverse frequencies.", "Each element's frequency in cm⁻¹, if one of its atoms moved in every primitive cell, all in step, with the other atoms held, as a root mean square over sites and directions: Fe 202, B 888 and O 537. The root mean square of all the frequencies at Γ, with the three acoustic ones as zero, is 582 cm⁻¹."]}, "run_times": {"this_calculation": ["Our DFT code, BLYP DFPT Γ-point phonons with their ground state (10 atoms, 448 k-points, spin-polarised): 2.1 min on 16 vCPUs (AMD EPYC)."]}}